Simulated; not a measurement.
{"formula": "HgCoPuO6", "space_group": "P-31c", "property": "magnetic ground state among collinear orders", "method": {"name": "r²SCAN+U (U = 2.3 eV on Co)", "program": "dft", "known_error": "On oxides and halides with a U in our tests, it told rightly whether a magnet has a net moment or is an antiferromagnet in 158 of 184, missed measured ordered moments by 0.3 μB on average, and gave an order to 10 of 11 that really have none."}, "notes": ["The moments are spins alone, and a site's is that within a sphere whose radius is about 0.4 of its atom's shortest bond.", "The values with spin–orbit coupling rest on a further run, with no atom moved and the spins started along c. All the others leave it out. A small change in an actinide's spin doesn't show that the coupling matters little.", "A partly filled 5f shell has several states in r²SCAN, and a calculation can end in one that is up to 0.1 eV per atom above the lowest, with another gap and another ranking of the magnetic orders.", "The moments on plutonium are the spins alone, without the orbital moment, which opposes the spin and is usually as large or larger. The real moments on plutonium, and their order, may be quite different, or they may vanish.", "r²SCAN puts the filled 5f levels of plutonium too high and the empty ones too low, so the real gap may be much wider than r²SCAN's, as it was by 1.5 to 2 eV in our tests of three dioxides.", "The ground state's two gaps alone don't show whether spin–orbit coupling has inverted the bands.", "With spin–orbit coupling a gap in r²SCAN+U is usually too narrow, unless the bands are inverted, so it needn't be nearer the real one than the gap without."], "caution": "Some of these results are doubtful; see the notes after them.", "values": {"magnetic_order": "antiferromagnetic", "kind_of_order_is_decided_in_this_method": false, "net_moment_μB_per_formula_unit": 0.0, "site_moments_μB": {"Pu": [1.21, -1.21], "O": [0.07, -0.07]}, "with_spin_orbit": {"sizes_of_spin_moments_μB": {"Pu": 1.09}}, "without_it_on_the_same_k_points": {"sizes_of_spin_moments_μB": {"Pu": 1.21}}, "list_of_orders": [{"order": "the ground state's order (spins opposed in none of the Pu–Pu pairs at 5.12 Å and all at 5.82 Å)", "energy_meV_per_magnetic_atom": -0.7}, {"order": "spins opposed in none of the Pu–Pu pairs at 5.12 Å and half at 5.82 Å", "energy_meV_per_magnetic_atom": -0.3}, {"order": "spins opposed in 2/3 of the Pu–Pu pairs at 5.12 Å and 2/3 at 5.82 Å", "energy_meV_per_magnetic_atom": 0.0}, {"order": "parallel spins", "energy_meV_per_magnetic_atom": 0}]}, "structure": {"cell": {"a": 5.119, "c": 10.027}, "sites": [["Hg", "2b", 0, 0, 0], ["Co", "2c", "1/3", "2/3", 0.25], ["Pu", "2d", "2/3", "1/3", 0.25], ["O", "12i", 0.0142, 0.3677, 0.1434]], "relaxed_in": "r²SCAN+U (U = 2.3 eV on Co)", "starting_structure": "a calculated one from the Alexandria database"}, "ground_state": {"method": "r²SCAN+U", "program": "dft", "energy_above_hull_meV_per_atom": 102}, "notes_on_the_results": {"notes": ["By their coarse meshes of k-points, the list's energies can be several meV off.", "The lowest orders that were compared lie within 1 meV per magnetic atom of each other, so in this method the crystal would order only below about 10 K, if at all, unless other pairs of spins couple more strongly.", "The magnetic order is undecided, since the lowest states are too close to rank with confidence. One of them has a net moment of 1.0 μB per formula unit, and the values are for another. Spins are parallel out to 5.12 Å, and opposed in all of the Pu–Pu pairs at 5.82 Å and in all at 7.75 Å. The spins form alternating (001) layers, 5.0 Å apart.", "This is the lowest state found from 12 collinear starts. The list's distances and energies, per Pu, are from rougher runs with fewer k-points, on the structure relaxed from parallel spins. With the full k-points, and relaxed only where that promised a gain, this state lies 0.7 meV per Pu below parallel spins. Relaxing this order promised next to no gain, so its structure is the one to which the parallel start relaxed. The gap depends on the order: in r²SCAN+U and on the same k-points, another state, with a net moment of 1.0 μB per formula unit, has a gap that is 0.07 eV narrower. The list leaves out further states, from +0.1 up.", "A run that starts from free atoms' orbitals, with high parallel spins, ends instead in a metal with moments of 2.7 μB. That lies 120 meV per atom above the lowest state that a search of the orbitals finds, with both on a starting guess that a learned potential had relaxed and DFT hadn't."]}}